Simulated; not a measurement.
{"material": "amorphous SiO₂/largely crystalline HfO₂ with an oxide layer of 75% B and 25% Ti", "family": "dipole layers between amorphous silica and largely crystalline hafnia", "design": {"dopant": "B", "codopant": "Ti", "share": 25}, "added_cations_1e14_per_cm2": {"B": 5.44, "Ti": 1.81}, "method": "Learned potentials made this structure. NEP89 quenched the two films, and PET-MAD relaxed them, and then, with every mass set to 25 u, melted the middle of the stack at 5000 K, held it at 3200 K for 4.5 ps, cooled it to 1400 K in 9 ps and then to 100 K, and relaxed it. r²SCAN at 500 eV (PAW, Γ point, dipole correction) then relaxed it for up to 12 steps, towards 0.12 eV/Å. Atoms tagged 0 stayed where the potentials put them, and those tagged 2 moved as one body. The undoped stacks' and crystalline oxides' values were calculated beforehand in the DFT code, with the same PAW files. A threshold shift is the vacuum step of a blank, which is the same stack with a layer of HfO₂, less this stack's.", "check_against_measurements": "This method missed its check: for six elements, differences between mean shifts were 0.32 V off, where 0.25 was allowed and predicting no change gives 0.44. That supports a large change's direction, and not its size. The other quantities are unchecked. No measured shift was compared for B. Measured with Ti alone, in other stacks: about +0.25 V for 1 nm of its oxide (Maeng et al., Applied Physics Letters 96, 082905, 2010).", "limits": "There is no silicon channel, gate metal or fixed charge, and the layer was put at the interface by hand. The potentials have no explicit long-range electrostatics. PET-MAD's energies favour large dipoles more than r²SCAN's do, so it probably exaggerates differences between layers. The slab's free faces can set its gap. The melt's height is fixed by an assumed volume for each oxide, which the added thickness mostly repeats.", "note": "This is one small glass. Its step scatters from glass to glass by 0.6 to 1.2 V, depending on the layer, so only the mean of many is a prediction. A state's shares are as the DFT code divides it among the atoms, and another division would give other shares.", "zero_of_the_shifts": "The blank only adds HfO₂ to HfO₂, which should shift nothing, yet its vacuum step lies 0.26 ± 0.05 V from that of the stack with no layer, for an unknown cause. So the zero of these shifts is unsure by about that much, and those from the blank were mostly more negative than the measured ones. This layer's mean shift is negative from the blank and positive from the stack with no layer, so the calculation doesn't show which way it moves a threshold.", "threshold_shift_of_all_cells_V": {"mean": -0.088, "standard_error": 0.072, "cells": 128, "mean_from_the_stack_with_no_layer": 0.177}, "r2SCAN": {"vacuum_step_hafnia_less_silica_eV": -0.709, "slab_gap_eV": 3.274, "highest_filled_state_shares": {"O": 0.95, "Si": 0.0, "Hf": 0.05, "B": 0.0, "Ti": 0.0}, "lowest_empty_state_shares": {"O": 0.21, "Si": 0.01, "Hf": 0.04, "B": 0.01, "Ti": 0.74}, "threshold_shift_V": -1.677, "largest_force_left_eV_per_angstrom": 0.105, "dopants": {"B": {"effective_coordination_number": 2.8, "oxygen_bond_angstrom": 1.348, "share_of_its_oxygens_on_Si": 0.35, "share_of_its_oxygens_on_Hf": 0.59}, "Ti": {"effective_coordination_number": 4.02, "oxygen_bond_angstrom": 1.841, "share_of_its_oxygens_on_Si": 0.22, "share_of_its_oxygens_on_Hf": 0.78}}, "Si_O_Si_bridges": 41, "oxygens_on_one_Si": 14, "O_O_bonds": 0}, "structure_from_the_learned_potentials": {"cell_angstrom": [10.5, 10.5, 29.0], "elements": "O Si Si Si O O O Si O O O Si Si O Si O Si Si Si O Si O O Si O O O Si Si O O O O O Si O O Si O O Si O O O O Si O O Si O O O O Si O Si O O O Si Si O O Si O O O O O O O O Hf O O Hf O O O O Hf O O Hf Hf O Hf O O O Hf O Hf O O O O O Hf O Hf O O O Hf O O Hf O O Hf Hf O O Hf O O O O Hf Hf O O O O Hf O Hf O O Hf O O O Hf O O O Hf O Hf O O Hf B B O O B O O O O O B O O Ti O B Ti B O O O", "tags": "111000111110010001101110010110011100010110000011001010110000011100100001212122111212211222111112212121112212111121222211221111222212112222221121111111111111111111111", "positions_angstrom": [[4.939, 2.62, 12.095], [4.934, 4.115, 11.37], [6.342, 7.499, 9.242], [1.159, 3.825, 6.088], [6.919, 7.622, 6.104], [6.469, 1.469, 6.325], [0.085, 4.125, 9.991], [9.419, 3.935, 11.072], [0.518, 1.901, 15.111], [6.926, 0.926, 11.077], [1.066, 9.976, 10.948], [8.874, 3.632, 6.413], [10.361, 4.846, 8.589], [5.797, 0.325, 13.306], [3.841, 4.795, 5.892], [1.033, 4.197, 7.675], [7.846, 0.888, 7.002], [8.142, 1.299, 10.052], [4.248, 9.392, 10.198], [4.77, 3.497, 5.493], [8.757, 10.089, 16.224], [9.652, 0.757, 10.19], [0.859, 7.897, 12.48], [8.081, 8.376, 6.987], [1.217, 0.791, 8.325], [10.025, 3.564, 17.025], [1.856, 8.238, 7.505], [1.624, 7.016, 13.582], [0.41, 10.475, 9.538], [8.982, 2.022, 6.707], [10.392, 9.069, 8.957], [6.526, 4.348, 11.272], [5.757, 7.808, 12.695], [8.629, 9.597, 17.753], [2.26, 1.358, 7.222], [3.602, 4.779, 7.491], [3.718, 9.927, 8.715], [0.825, 0.316, 14.938], [2.317, 4.683, 5.299], [8.41, 2.854, 10.423], [5.508, 1.087, 11.873], [7.567, 8.204, 8.547], [1.594, 2.268, 6.073], [10.159, 4.002, 5.462], [4.715, 6.122, 5.57], [6.066, 3.047, 6.376], [4.363, 5.514, 11.975], [5.701, 8.826, 9.853], [0.318, 7.854, 7.981], [0.245, 6.421, 8.755], [4.363, 0.232, 11.103], [8.157, 9.908, 6.446], [0.81, 10.408, 13.392], [4.162, 3.597, 8.433], [10.134, 3.708, 12.5], [4.342, 7.158, 12.244], [7.372, 3.883, 5.852], [3.384, 2.216, 8.034], [7.768, 0.681, 8.588], [3.17, 9.232, 7.339], [5.41, 7.195, 6.58], [4.12, 3.918, 9.99], [3.249, 7.2, 13.449], [0.253, 9.377, 12.271], [5.585, 6.609, 8.095], [2.811, 0.039, 6.446], [9.109, 1.596, 19.142], [9.612, 7.793, 6.86], [8.996, 4.578, 7.736], [4.389, 8.449, 6.648], [5.712, 3.369, 7.948], [3.657, 8.086, 11.028], [4.181, 10.498, 23.272], [8.519, 1.245, 16.001], [5.653, 10.499, 21.887], [6.597, 1.947, 16.389], [2.888, 8.756, 23.644], [8.173, 6.997, 21.693], [1.008, 0.596, 17.867], [1.66, 8.749, 20.077], [8.05, 3.395, 19.675], [8.177, 3.498, 21.694], [4.836, 3.953, 19.195], [4.181, 3.498, 23.275], [6.765, 5.251, 22.178], [4.405, 6.849, 18.826], [3.143, 1.895, 16.527], [5.648, 7.0, 21.885], [0.082, 1.748, 23.695], [0.082, 8.75, 23.697], [7.499, 8.463, 13.485], [2.144, 3.222, 17.768], [2.969, 3.545, 19.616], [9.952, 4.117, 19.377], [9.643, 6.86, 19.331], [2.928, 10.499, 21.686], [5.329, 8.747, 23.7], [1.689, 1.9, 20.019], [9.433, 3.498, 23.275], [6.318, 6.583, 17.453], [1.515, 5.253, 22.173], [2.03, 5.218, 20.004], [2.341, 0.159, 15.562], [1.314, 6.39, 17.792], [1.518, 1.75, 22.172], [0.397, 7.002, 21.882], [7.807, 6.742, 14.354], [6.768, 1.748, 22.18], [6.524, 0.649, 17.785], [4.236, 7.055, 16.45], [7.666, 0.082, 19.297], [2.479, 7.124, 19.24], [5.653, 3.5, 21.888], [7.18, 5.247, 20.007], [1.517, 8.751, 22.17], [0.402, 0.0, 21.881], [0.08, 5.25, 23.697], [5.326, 5.25, 23.701], [4.564, 9.424, 14.816], [0.304, 2.335, 18.453], [9.431, 6.999, 23.274], [8.179, 10.492, 21.694], [7.03, 8.721, 19.914], [4.972, 1.212, 15.343], [6.868, 3.491, 17.946], [2.342, 10.435, 19.123], [2.926, 3.501, 21.69], [9.436, 10.496, 23.274], [8.139, 5.251, 23.648], [8.142, 1.751, 23.649], [3.071, 8.527, 15.872], [2.886, 5.255, 23.644], [3.712, 1.063, 18.222], [2.805, 8.877, 17.84], [6.766, 8.749, 22.178], [2.921, 7.008, 21.688], [0.4, 3.501, 21.882], [2.889, 1.752, 23.643], [4.178, 7.001, 23.273], [5.33, 1.748, 23.7], [7.698, 6.96, 19.167], [8.619, 5.358, 11.113], [8.139, 8.748, 23.651], [7.279, 5.573, 15.8], [5.492, 3.55, 18.114], [4.951, 6.844, 17.58], [1.144, 5.495, 13.21], [5.37, 4.985, 15.016], [5.058, 0.108, 14.488], [8.655, 5.933, 17.236], [7.656, 3.579, 15.425], [6.706, 6.538, 10.454], [10.006, 4.604, 14.642], [4.884, 3.075, 16.981], [4.325, 4.27, 15.048], [6.841, 1.806, 20.134], [1.481, 7.62, 15.072], [10.238, 5.626, 18.186], [7.676, 9.441, 15.186], [7.275, 5.415, 10.937], [9.538, 3.022, 15.445], [0.11, 4.639, 13.433], [10.261, 9.854, 15.678], [9.116, 9.149, 12.448], [3.302, 3.525, 15.035]]}, "structure_after_r2SCAN": {"cell_angstrom": [10.5, 10.5, 29.0], "elements": "O Si Si Si O O O Si O O O Si Si O Si O Si Si Si O Si O O Si O O O Si Si O O O O O Si O O Si O O Si O O O O Si O O Si O O O O Si O Si O O O Si Si O O Si O O O O O O O O Hf O O Hf O O O O Hf O O Hf Hf O Hf O O O Hf O Hf O O O O O Hf O Hf O O O Hf O O Hf O O Hf Hf O O Hf O O O O Hf Hf O O O O Hf O Hf O O Hf O O O Hf O O O Hf O Hf O O Hf B B O O B O O O O O B O O Ti O B Ti B O O O", "tags": "111000111110010001101110010110011100010110000011001010110000011100100001212122111212211222111112212121112212111121222211221111222212112222221121111111111111111111111", "positions_angstrom": [[4.908, 2.654, 12.082], [4.907, 4.145, 11.361], [6.336, 7.51, 9.244], [1.159, 3.825, 6.088], [6.919, 7.622, 6.104], [6.469, 1.469, 6.325], [0.072, 4.114, 9.986], [9.405, 3.933, 11.067], [0.305, 2.028, 15.123], [6.888, 0.942, 11.08], [1.04, 10.025, 10.961], [8.874, 3.632, 6.413], [10.361, 4.846, 8.589], [5.694, 0.388, 13.318], [3.841, 4.795, 5.892], [1.033, 4.197, 7.675], [7.846, 0.888, 7.002], [8.118, 1.296, 10.06], [4.236, 9.401, 10.194], [4.77, 3.497, 5.493], [8.493, 10.246, 16.184], [9.627, 0.755, 10.183], [0.78, 7.982, 12.464], [8.081, 8.376, 6.987], [1.217, 0.791, 8.325], [9.716, 3.682, 16.985], [1.856, 8.238, 7.505], [1.533, 7.087, 13.559], [0.397, 10.485, 9.537], [8.982, 2.022, 6.707], [10.392, 9.069, 8.957], [6.496, 4.363, 11.224], [5.654, 7.874, 12.686], [8.323, 9.793, 17.72], [2.26, 1.358, 7.222], [3.602, 4.779, 7.491], [3.718, 9.927, 8.715], [0.592, 0.442, 14.932], [2.317, 4.683, 5.299], [8.393, 2.849, 10.434], [5.462, 1.119, 11.867], [7.567, 8.204, 8.547], [1.594, 2.268, 6.073], [10.159, 4.002, 5.462], [4.715, 6.122, 5.57], [6.066, 3.047, 6.376], [4.35, 5.546, 11.959], [5.692, 8.836, 9.856], [0.318, 7.854, 7.981], [0.245, 6.421, 8.755], [4.337, 0.251, 11.084], [8.157, 9.908, 6.446], [0.642, 10.524, 13.384], [4.162, 3.597, 8.433], [10.106, 3.724, 12.501], [4.263, 7.186, 12.23], [7.372, 3.883, 5.852], [3.384, 2.216, 8.034], [7.768, 0.681, 8.588], [3.17, 9.232, 7.339], [5.41, 7.195, 6.58], [4.098, 3.935, 9.981], [3.151, 7.205, 13.404], [0.158, 9.453, 12.264], [5.585, 6.609, 8.095], [2.811, 0.039, 6.446], [8.759, 1.766, 19.129], [9.612, 7.793, 6.86], [8.996, 4.578, 7.736], [4.389, 8.449, 6.648], [5.712, 3.369, 7.948], [3.609, 8.098, 10.989], [3.813, 10.675, 23.244], [8.232, 1.388, 15.914], [5.285, 10.676, 21.859], [6.329, 2.147, 16.325], [2.52, 8.933, 23.616], [7.805, 7.175, 21.665], [0.643, 0.722, 17.884], [1.3, 8.929, 20.049], [7.698, 3.566, 19.65], [7.808, 3.676, 21.666], [4.485, 4.098, 19.14], [3.813, 3.676, 23.247], [6.397, 5.429, 22.15], [4.093, 6.995, 18.864], [2.824, 2.092, 16.491], [5.28, 7.177, 21.857], [-0.286, 1.925, 23.667], [-0.287, 8.927, 23.669], [7.382, 8.539, 13.47], [1.808, 3.385, 17.739], [2.618, 3.732, 19.593], [9.61, 4.262, 19.346], [9.36, 7.041, 19.372], [2.56, 10.677, 21.658], [4.961, 8.925, 23.672], [1.352, 2.079, 19.992], [9.065, 3.676, 23.247], [6.052, 6.772, 17.522], [1.146, 5.43, 22.145], [1.652, 5.391, 19.964], [2.088, 0.288, 15.595], [1.01, 6.601, 17.775], [1.15, 1.928, 22.144], [0.029, 7.179, 21.854], [7.642, 6.848, 14.398], [6.4, 1.926, 22.152], [6.219, 0.857, 17.715], [4.003, 7.249, 16.494], [7.323, 0.262, 19.249], [2.162, 7.315, 19.242], [5.285, 3.677, 21.86], [6.834, 5.412, 19.996], [1.149, 8.928, 22.142], [0.034, 0.178, 21.853], [-0.288, 5.427, 23.67], [4.958, 5.427, 23.673], [4.328, 9.574, 14.794], [-0.036, 2.475, 18.442], [9.063, 7.177, 23.246], [7.811, 10.67, 21.666], [6.696, 8.905, 19.894], [4.737, 1.381, 15.255], [6.539, 3.695, 17.893], [2.016, 10.603, 19.112], [2.558, 3.678, 21.663], [9.068, 10.674, 23.246], [7.771, 5.429, 23.62], [7.774, 1.928, 23.621], [2.853, 8.714, 15.9], [2.518, 5.432, 23.616], [3.367, 1.233, 18.166], [2.544, 9.039, 17.868], [6.398, 8.926, 22.15], [2.553, 7.186, 21.66], [0.032, 3.679, 21.854], [2.521, 1.929, 23.615], [3.81, 7.178, 23.245], [4.962, 1.926, 23.672], [7.403, 7.135, 19.228], [8.604, 5.356, 11.093], [7.771, 8.926, 23.623], [7.008, 5.738, 15.85], [5.157, 3.708, 18.066], [4.683, 7.017, 17.641], [1.047, 5.569, 13.196], [5.093, 5.169, 15.066], [4.87, 0.239, 14.466], [8.38, 6.073, 17.271], [7.428, 3.777, 15.397], [6.708, 6.573, 10.468], [9.854, 4.71, 14.589], [4.563, 3.222, 16.93], [4.028, 4.483, 15.064], [6.482, 1.982, 20.092], [1.36, 7.739, 15.027], [9.956, 5.817, 18.23], [7.448, 9.542, 15.149], [7.262, 5.428, 10.915], [9.294, 3.163, 15.397], [0.024, 4.705, 13.42], [10.0, 9.992, 15.644], [9.02, 9.209, 12.43], [3.008, 3.736, 14.999]]}, "run_times": ["melt and quench of 2 cells with the learned potential PET-MAD, 64 runs (165 atoms): 2,406 to 5,073 s each on 4 vCPUs (AMD EPYC, Intel Xeon).", "r²SCAN relaxation, 128 runs (165 atoms): 118 to 1,093 s each on 16 vCPUs (AMD EPYC, Intel Xeon).", "HSE06 single point, 4 runs (165 atoms): 463 to 652 s each on 16 vCPUs (AMD EPYC, Intel Xeon)."]}